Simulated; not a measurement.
{"formula": "TbTe3", "space_group": "Cmcm", "property": "plasma frequency and Fermi velocity", "method": {"name": "r²SCAN+rVV10", "program": "Our DFT code and BoltzTraP2 26.3.1", "known_error": "In our tests on 28 metals, its plasma frequencies missed the measured ones by 13% in the median and were mostly too high, most of all in the magnets Fe and FeSn, at 1.7 and 2.6 times the measured."}, "notes": ["BoltzTraP2 interpolated the bands from 1076 irreducible k-points. The sums over the Fermi surface are at 300 K, without spin–orbit coupling. The plasma frequency is Drude's, unscreened. All electrons are taken to have one mean free path λ, which isn't calculated. Correlations that make electrons heavier are left out.", "The remaining notes are on the crystal's structure and ground state.", "Tb is calculated as trivalent, with its 4f electrons held in the core, so their moment and levels are left out. Its PAW file is pslibrary's, regenerated with an added f projector that was set by agreement with VASP.", "The ground state's values with spin–orbit coupling are our DFT code's without it, plus the changes that VASP finds in r²SCAN, since our DFT code can't add it with our PAW files that hold 4f electrons in the core."], "values": {"plasma_frequency_eV": 6.01, "rms_fermi_velocity_1e5_m_per_s": 14.7, "resistivity_times_mean_free_path_1e-16_ohm_m2": 20.6, "lowest_plasma_frequency_eV": 0.6, "highest_plasma_frequency_eV": 7.46, "resistivity_times_mean_free_path_along_best_axis_1e-16_ohm_m2": 13.4, "resistivity_times_mean_free_path_along_worst_axis_1e-16_ohm_m2": null}, "structure": {"cell": {"a": 4.275, "b": 25.722, "c": 4.359}, "sites": [["Tb", "4c", 0, 0.17, 0.25], ["Te", "4c", 0, 0.2942, 0.25], ["Te", "4c", 0, 0.5727, 0.25], ["Te", "4c", 0, 0.9271, 0.25]], "relaxed_in": "r²SCAN+rVV10", "starting_structure": "a calculated one from the Materials Project"}, "ground_state": {"method": "r²SCAN+rVV10", "program": "our DFT code", "energy_above_hull_meV_per_atom": 0, "magnetic_order_without_4f_moments": "none"}, "notes_on_the_results": {"notes": ["The plasma frequency is 7.46 eV along c, 7.22 along a and 0.60 along b, with a root mean square of 6.01. On their own k-mesh, these sums have 0.19 states per eV and atom at the Fermi level.", "The resistivity times λ is 13.4 × 10⁻¹⁶ Ω m² along c, 14.2 along a and 1700 along b, with a harmonic mean of 20.6. A product of over 999 isn't given as a value, since it is only rough, and the k-mesh's noise can make it far too low."]}, "run_times": {"this_property": ["Our DFT code, r²SCAN+rVV10 single point with band energies, 7 runs (8 atoms, 243 k-points): from 8 s (bands at 85 k-points) to 27 s (bands at 1,076 k-points) on 16 vCPUs (AMD EPYC), summing to 1.9 min.", "BoltzTraP2, band interpolation and Boltzmann transport, 4 runs (8 atoms, 7 bands): from 9 s (85 irreducible k-points) to 11 s (1,076 irreducible k-points) on 4 vCPUs (AMD EPYC), summing to 40 s.", "Together these used 34 vCPU-minutes."]}}